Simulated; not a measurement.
{"formula": "Ba6NiPt2", "space_group": "C2/m", "property": "optical response and colour of a metal", "method": {"name": "r²SCAN+rVV10", "program": "dft", "known_error": "In our tests on 21 metals, its reflectance near 633 nm missed the measured one by 4 percentage points in the median, but by 19 to 28 in copper, TiN and AuAl₂, and in an earlier test by 38 in VN."}, "notes": ["The spectrum is that of independent particles, without local fields or spin–orbit coupling. The free electrons' damping isn't calculated, but taken as 0.1 eV. The transitions between bands are smeared by 0.1 eV, and their lifetimes, which would smooth peaks and dips, are left out.", "A reflectance is a flat surface's at normal incidence, and the colour is that of its mirror reflection in daylight. They and ε are means over polarisations. The film is free-standing and has that mean ε, and the sunlight is AM1.5G. The sphere is far smaller than the wavelength, and a value for a range is a mean over photon energy. The dip is the lowest clear local minimum from 390 to 750 nm, and its place is only rough.", "Local fields would change ε most for light polarised perpendicular to its layers.", "The lowest plasmon is taken as the first energy at which ε₁ rises through zero with an ε₂ under 2, or under 5 if that zero is sharp. The strongest peak of energy loss can lie far higher."], "values": {"unscreened_plasma_energy_of_free_electrons_eV": 2.53, "polarisation_of_plasmon_and_onset": "none, as they are those of the mean ε", "lowest_plasmon_eV": 6.64, "interband_onset_eV": null, "reflectance_percent": {"450 nm": 34, "550 nm": 43, "633 nm": 43, "650 nm": 45}, "permittivity_at_633_nm": {"ε1": -1.3, "ε2": 8.3}, "dip_in_reflectance": {"wavelength_nm": 410, "reflectance_percent": 23}, "interband_ε2": {"0.5 eV": 36, "0.75 eV": 22, "1 eV": 17, "1.25 eV": 13, "1.5 eV": 13, "2 eV": 8.0, "3 eV": 3.9, "5 eV": 3.8}, "plasmonic_quality_−ε1/ε2_at_633_nm": 0.16, "colour_CIELAB": {"L*": 71, "a*": -7, "b*": 9, "C*": 11}, "sunlight_absorbed_by_an_opaque_piece_percent": 53, "daylight_through_a_10_nm_film_percent": 46, "width_of_hyperbolic_range_eV": 0.0, "absorption_of_a_small_sphere_in_water_um2_per_um3": {"400 to 700 nm": 33, "700 to 1350 nm": 10}, "mean_interband_ε2_from_800_to_2500_nm": 19}, "structure": {"cell": {"a": 19.653, "b": 4.526, "c": 9.032, "beta": 103.02}, "sites": [["Ba", "4i", 0.1604, 0, 0.0937], ["Ba", "4i", 0.1712, 0, 0.5697], ["Ba", "4i", 0.4954, 0, 0.7665], ["Ni", "2a", 0, 0, 0], ["Pt", "4i", 0.3338, 0, 0.6686]], "relaxed_in": "r²SCAN+rVV10", "starting_structure": "a calculated one from the Alexandria database"}, "ground_state": {"method": "r²SCAN+rVV10", "program": "dft", "energy_above_hull_meV_per_atom": 69, "magnetic_order": "none"}, "notes_on_the_results": {"notes": ["The mean ε₁ first rises through zero at 2.87 eV, but with an ε₂ of 3.7 that is too damped to count as a plasmon. With such a loss a zero counts only if its width is under a fifth of its energy, and this one's width is 0.79 eV. The lowest zero that is sharp, or has little loss, is the plasmon at 6.64 eV.", "Up to 8 eV, the mean ε₂ of the transitions between bands has a local peak of 5.8 at 4.6 eV. It is already over 1 at 0.3 eV, the lowest energy that is looked at, so no onset is given. A clear window, in which it stays under 1 just above the plasmon, is looked for only where the plasmon lies under 5 eV.", "At 633 nm, depending on the polarisation, the reflectance runs from 41 to 46%, a contrast of 5 points.", "Between 0.5 and 5 eV, a small sphere of it in water absorbs with its most prominent peak at 2.72 eV, where its cross-section for each volume is 49 μm² per μm³ and ε is −2.6 + 5.1i for the polarisation that absorbs most. By 5 eV that cross-section has risen further, to 100. The sphere's plasmon needs ε₁ near −3.5 and a small ε₂.", "From 3.32 eV to 3.74 eV, ε₁ is negative for one polarisation and positive for another, and that is the widest of several such stretches. But to count as hyperbolic it has to be larger in size than ε₂ in both, and no such range is 0.05 eV wide. Within that stretch it comes nearest at 3.44 eV, where ε is −0.66 + 5.2i along b and 2.3 + 5.0i at 33° from a."]}, "run_times": {"this_property": ["r²SCAN+rVV10 single point with independent-particle optics (9 atoms, 160 k-points, 80-point k-mesh for the optics, 205 bands, k·p interpolation between the k-points): 63 s on 16 vCPUs (AMD EPYC)."]}}